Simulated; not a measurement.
{"material": "I4₁/amd Sn(101) on Pm-3m MgPd(110)", "family": "joints between two conductors", "design": {"substrate": "MgPd", "film": "Sn", "fit": 1}, "method": "One abrupt interface between two stoichiometric slabs in vacuum, at 0 K, with the film strained to the substrate. Indices are on the axes of each space group's standard setting. Each crystal was relaxed beforehand in r²SCAN+rVV10 in VASP. The learned potential PET-MAD ranked its faces and endings, and with D3 chose the arrangement, and but for magnetic metals and some other magnets set the film's thinning and inner displacements and each slab's far face, which DFT holds as they are. r²SCAN+rVV10 in our DFT code (PAW, 480 eV, dipole correction) relaxed up to 6 Å on each side of the interface, and the same atoms of each slab alone, for up to three pairs of endings. The values are those of the pair with the highest work of separation less the cost of its two cuts, which is the potential's less what the bare slabs gain in DFT.", "check_against_measurements": {"summary": "The works were compared with published values for 30 pairs. The 6 pairs of solid elements, whose values rest on estimated surface energies, were 0.27 J/m² off (root mean square), but the 24 of a metal on a carbide, nitride or boride, mostly measured as liquid drops and then raised by 28% (the median by which the solid metals' calculated surface energies exceed their liquids' measured surface tensions), were 1.3 J/m² too high on average, and their differences hardly beat predicting none (1.15 against 1.26 J/m²). The work functions of 41 faces, nearly all of elements, were 0.31 eV off, and 0.11 eV too low on average. Works between other compounds, and the distance, are unchecked. About a fifth of the library was added after this comparison: most of its magnets, ordered alloys and semimetals, every crystal of over 24 atoms, and those with Pr, Nd or a noble gas.", "properties": {"work of separation": {"bar": "missed, with an error in a change of 1.18 J/m², against a bar of 0.45 and 1.44 for predicting no change", "least_change_taken_as_resolved": "1.45 J/m²"}, "contact potential": {"bar": "missed, with an error in a change of 0.41 eV, against a bar of 0.30 and 0.82 for predicting no change", "least_change_taken_as_resolved": "0.45 eV"}}}, "warnings": ["Nothing tests how far the two crystals would react in time, or whether this interface could be grown. Other faces, endings or oxygen contents can give very different values."], "substrate": {"formula": "MgPd", "space_group": "Pm-3m", "lattice_lengths_A": [3.142, 3.142, 3.142], "face": "(110)", "cells_in_the_ending": 1, "outer_planes_before_relaxing": "MgPd, MgPd at 2.2 Å", "on_the_relaxed_bare_face": "each element's outermost atom lies at a depth of 0.0 Å for Mg and 0.3 Å for Pd", "bare_work_function_eV": 4.21}, "film": {"formula": "Sn", "space_group": "I4_1/amd", "lattice_lengths_A": [5.836, 5.836, 3.185], "face": "(101)", "cells_in_the_ending": 1, "outer_planes_before_relaxing": "Sn, Sn at 0.7 Å, Sn at 2.8 Å", "note": "The lattice lengths are the unstrained crystal's, and the bare levels the strained film's.", "bare_work_function_eV": 4.16}, "fit": "5 cells of Sn(101) on 7 of MgPd(110), with [13-1] along [2-21], in 97.7 Å² and 134 atoms; the film is strained by +1.5% and −0.8% in the plane and −0.2% along its normal", "values": {"work_of_separation_J_per_m2": 1.76, "shortest_distance_across_A": 2.59, "contact_potential_eV": -0.05}, "standard_errors": {}, "definitions": {"work_of_separation_J_per_m2": "The energy to part the interface into two relaxed slabs, with the film still strained.", "shortest_distance_across_A": "The shortest distance between an atom of the substrate and one of the film.", "contact_potential_eV": "The film's work function less the substrate's, on the bare faces that join."}, "search": ["the learned potential PET-MAD, with D3's dispersion, relaxed 32 placings, and has a work of separation of 1.82 J/m² for this one", "MgPd ends, before relaxing and in one cell of its face, in MgPd, MgPd at 2.2 Å", "Sn ends, before relaxing and in one cell of its face, in Sn, Sn at 0.7 Å, Sn at 2.8 Å"], "other_endings": [], "bonding": "shortest distance across 2.59 Å (Sn–Pd, the film's atom first); contacts within 1.17 times their covalent radii and 0.7 Å of both atoms' shortest: Sn–Pd 8.2 per nm² at 2.59–3.06 Å, Sn–Mg 11.3 per nm² at 3.07–3.26 Å", "structure": {"cell_A": [[3.142, 8.887, 0.0], [-9.427, 4.444, 0.0], [0.0, 0.0, 38.4]], "symbols": "Mg Pd Mg Pd Mg Pd Mg Pd Mg Pd Mg Pd Mg Pd Mg Pd Mg Pd Mg Pd Mg Pd Mg Pd Mg Pd Mg Pd Mg Pd Mg Pd Mg Pd Mg Pd Mg Pd Mg Pd Mg Pd Mg Pd Mg Pd Mg Pd Mg Pd Mg Pd Mg Pd Mg Pd Mg Pd Mg Pd Mg Pd Mg Pd Mg Pd Mg Pd Mg Pd Mg Pd Mg Pd Mg Pd Mg Pd Mg Pd Mg Pd Mg Pd Sn Sn Sn Sn Sn Sn Sn Sn Sn Sn Sn Sn Sn Sn Sn Sn Sn Sn Sn Sn Sn Sn Sn Sn Sn Sn Sn Sn Sn Sn Sn Sn Sn Sn Sn Sn Sn Sn Sn Sn Sn Sn Sn Sn Sn Sn Sn Sn Sn Sn", "substrate_atoms": 84, "positions_from_the_learned_potential_A": [[-6.28, 6.67, 6.63], [-4.71, 4.44, 6.86], [-6.28, 4.44, 8.95], [-4.71, 6.66, 8.92], [-6.28, 6.67, 11.14], [-4.71, 4.44, 11.14], [-6.29, 4.44, 13.36], [-4.74, 6.66, 13.33], [-6.33, 6.65, 15.58], [-4.71, 4.43, 15.56], [-6.25, 4.39, 17.87], [-4.69, 6.63, 17.59], [-6.28, 11.11, 6.63], [-4.71, 8.89, 6.86], [-6.28, 8.89, 8.95], [-4.71, 11.11, 8.92], [-6.28, 11.11, 11.14], [-4.71, 8.89, 11.14], [-6.29, 8.88, 13.37], [-4.73, 11.1, 13.33], [-6.28, 11.1, 15.58], [-4.71, 8.87, 15.58], [-6.27, 8.86, 17.87], [-4.71, 11.07, 17.73], [-3.14, 6.67, 6.63], [-1.57, 4.44, 6.86], [-3.14, 4.44, 8.95], [-1.57, 6.66, 8.92], [-3.14, 6.67, 11.14], [-1.57, 4.44, 11.14], [-3.14, 4.44, 13.34], [-1.56, 6.66, 13.31], [-3.15, 6.65, 15.44], [-1.58, 4.44, 15.55], [-3.13, 4.41, 17.89], [-1.59, 6.65, 17.53], [-3.14, 11.11, 6.63], [-1.57, 8.89, 6.86], [-3.14, 8.89, 8.95], [-1.57, 11.11, 8.92], [-3.14, 11.11, 11.14], [-1.57, 8.89, 11.14], [-3.15, 8.88, 13.34], [-1.58, 11.1, 13.31], [-3.19, 11.09, 15.49], [-1.57, 8.88, 15.54], [-3.12, 8.85, 17.86], [-1.58, 11.09, 17.52], [-0.0, 2.22, 6.63], [-7.86, 4.44, 6.86], [-6.28, 13.33, 8.95], [-7.86, 6.66, 8.92], [-0.0, 2.22, 11.14], [-7.86, 4.44, 11.14], [-6.28, 13.33, 13.38], [-7.85, 6.66, 13.35], [0.05, 2.21, 15.58], [-7.84, 4.42, 15.61], [3.12, 8.89, 17.83], [-7.8, 6.61, 17.96], [-0.0, 6.67, 6.63], [-7.86, 8.89, 6.86], [0.0, 4.44, 8.95], [1.57, 6.66, 8.92], [-0.0, 6.67, 11.14], [1.57, 4.44, 11.14], [0.01, 4.44, 13.36], [1.59, 6.67, 13.33], [0.04, 6.66, 15.5], [-7.85, 8.88, 15.62], [-0.02, 4.44, 17.83], [1.59, 6.63, 17.74], [-3.14, 2.22, 6.63], [1.57, 8.89, 6.86], [0.0, 8.89, 8.95], [-1.57, 2.22, 8.92], [-3.14, 2.22, 11.14], [1.57, 8.89, 11.14], [0.01, 8.88, 13.34], [-1.54, 2.22, 13.33], [-3.13, 2.21, 15.45], [1.57, 8.89, 15.58], [-0.02, 8.87, 17.87], [-1.59, 2.2, 17.59], [0.83, 8.81, 31.77], [-5.73, 10.74, 31.16], [1.97, 7.8, 29.13], [-4.64, 9.76, 28.45], [-6.32, 11.23, 26.34], [0.9, 8.75, 25.63], [-5.14, 10.15, 23.54], [2.09, 7.65, 22.84], [-4.13, 9.29, 20.77], [-6.32, 11.2, 20.02], [-2.94, 4.36, 31.77], [-0.08, 1.85, 31.16], [-1.8, 3.36, 29.13], [-8.42, 5.32, 28.45], [-0.67, 2.34, 26.34], [-2.87, 4.3, 25.63], [-8.92, 5.71, 23.52], [-1.68, 3.22, 22.82], [-7.85, 4.78, 20.66], [-0.6, 2.28, 20.02], [-3.57, 8.81, 31.77], [-0.7, 6.29, 31.16], [-2.43, 7.8, 29.13], [0.38, 5.32, 28.45], [-1.3, 6.79, 26.34], [-3.5, 8.75, 25.63], [-0.15, 5.74, 23.57], [-2.35, 7.69, 22.78], [0.99, 4.75, 20.78], [-1.18, 6.68, 20.09], [-7.34, 4.36, 31.77], [-1.33, 10.74, 31.16], [-6.2, 3.36, 29.13], [-0.25, 9.76, 28.45], [-1.92, 11.23, 26.34], [-7.27, 4.3, 25.63], [-0.79, 10.2, 23.59], [-6.12, 3.26, 22.77], [0.36, 9.2, 20.95], [-1.78, 11.11, 20.1], [1.46, 4.36, 31.77], [-5.1, 6.29, 31.16], [-6.83, 7.8, 29.13], [-4.02, 5.32, 28.45], [-5.69, 6.79, 26.34], [-7.9, 8.75, 25.63], [-4.55, 5.75, 23.6], [-6.74, 7.68, 22.8], [-3.48, 4.82, 20.95], [-5.66, 6.73, 20.04]], "relaxed_positions_A": [[-6.28, 6.67, 6.63], [-4.71, 4.44, 6.86], [-6.28, 4.44, 8.95], [-4.71, 6.66, 8.92], [-6.28, 6.67, 11.14], [-4.71, 4.44, 11.14], [-6.29, 4.44, 13.37], [-4.74, 6.66, 13.34], [-6.33, 6.66, 15.6], [-4.71, 4.44, 15.57], [-6.26, 4.4, 17.89], [-4.7, 6.63, 17.63], [-6.28, 11.11, 6.63], [-4.71, 8.89, 6.86], [-6.28, 8.89, 8.95], [-4.71, 11.11, 8.92], [-6.28, 11.11, 11.14], [-4.71, 8.89, 11.14], [-6.29, 8.88, 13.38], [-4.73, 11.1, 13.34], [-6.28, 11.11, 15.6], [-4.71, 8.88, 15.6], [-6.28, 8.87, 17.87], [-4.71, 11.07, 17.78], [-3.14, 6.67, 6.63], [-1.57, 4.44, 6.86], [-3.14, 4.44, 8.95], [-1.57, 6.66, 8.92], [-3.14, 6.67, 11.14], [-1.57, 4.44, 11.14], [-3.14, 4.44, 13.34], [-1.56, 6.66, 13.33], [-3.16, 6.66, 15.47], [-1.57, 4.44, 15.57], [-3.14, 4.41, 17.92], [-1.59, 6.66, 17.56], [-3.14, 11.11, 6.63], [-1.57, 8.89, 6.86], [-3.14, 8.89, 8.95], [-1.57, 11.11, 8.92], [-3.14, 11.11, 11.14], [-1.57, 8.89, 11.14], [-3.15, 8.88, 13.35], [-1.58, 11.11, 13.33], [-3.19, 11.1, 15.52], [-1.57, 8.89, 15.56], [-3.12, 8.85, 17.89], [-1.59, 11.09, 17.55], [-0.0, 2.22, 6.63], [-7.86, 4.44, 6.86], [-6.28, 13.33, 8.95], [-7.86, 6.66, 8.92], [0.0, 2.22, 11.14], [-7.86, 4.44, 11.14], [-6.28, 13.33, 13.38], [-7.85, 6.66, 13.36], [0.05, 2.22, 15.6], [-7.85, 4.43, 15.62], [3.13, 8.9, 17.84], [-7.81, 6.63, 17.98], [-0.0, 6.67, 6.63], [-7.86, 8.89, 6.86], [0.0, 4.44, 8.95], [1.57, 6.66, 8.92], [0.0, 6.67, 11.14], [1.57, 4.44, 11.14], [0.01, 4.44, 13.37], [1.59, 6.67, 13.35], [0.04, 6.67, 15.52], [-7.85, 8.89, 15.62], [-0.02, 4.44, 17.86], [1.58, 6.65, 17.77], [-3.14, 2.22, 6.63], [1.57, 8.89, 6.86], [0.0, 8.89, 8.95], [-1.57, 2.22, 8.92], [-3.14, 2.22, 11.14], [1.57, 8.89, 11.14], [0.01, 8.89, 13.35], [-1.54, 2.22, 13.34], [-3.13, 2.22, 15.48], [1.56, 8.9, 15.59], [-0.01, 8.88, 17.9], [-1.59, 2.21, 17.63], [0.9, 8.71, 31.86], [-5.66, 10.64, 31.25], [2.04, 7.7, 29.21], [-4.58, 9.66, 28.54], [-6.26, 11.13, 26.43], [0.97, 8.65, 25.72], [-5.12, 10.1, 23.6], [2.08, 7.64, 22.9], [-4.14, 9.31, 20.8], [-6.34, 11.22, 20.06], [-2.87, 4.26, 31.86], [-0.01, 1.75, 31.25], [-1.73, 3.26, 29.21], [-8.35, 5.22, 28.54], [-0.6, 2.24, 26.43], [-2.8, 4.2, 25.72], [-8.89, 5.66, 23.59], [-1.69, 3.21, 22.89], [-7.86, 4.8, 20.7], [-0.62, 2.31, 20.08], [-3.5, 8.71, 31.86], [-0.64, 6.19, 31.25], [-2.36, 7.7, 29.21], [0.45, 5.22, 28.54], [-1.23, 6.69, 26.43], [-3.43, 8.65, 25.72], [-0.14, 5.7, 23.65], [-2.36, 7.67, 22.82], [1.0, 4.77, 20.83], [-1.18, 6.71, 20.12], [-7.27, 4.26, 31.86], [-1.26, 10.64, 31.25], [-6.13, 3.26, 29.21], [-0.18, 9.66, 28.54], [-1.86, 11.13, 26.43], [-7.2, 4.2, 25.72], [-0.78, 10.16, 23.67], [-6.14, 3.23, 22.79], [0.37, 9.21, 21.01], [-1.79, 11.13, 20.13], [1.53, 4.26, 31.86], [-5.04, 6.19, 31.25], [-6.76, 7.7, 29.21], [-3.95, 5.22, 28.54], [-5.63, 6.69, 26.43], [-7.83, 8.65, 25.72], [-4.54, 5.7, 23.66], [-6.76, 7.66, 22.83], [-3.47, 4.83, 21.01], [-5.67, 6.73, 20.08]], "largest_force_eV_per_A": 0.014}, "run_times": ["structure search with the learned potential PET-MAD and D3 (134 atoms): 109 s on 16 vCPUs (Intel Xeon).", "r²SCAN+rVV10 relaxation of a slab in our DFT code, 3 runs (50 to 134 atoms): 45 to 340 s each on 16 vCPUs (AMD EPYC).", "r²SCAN+rVV10 single point of a slab in our DFT code, 3 runs (50 to 134 atoms): 87 to 278 s each on 16 vCPUs (AMD EPYC)."]}